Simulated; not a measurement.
{"formula": "RbIrTe2", "space_group": "R-3m", "property": "refractive index and optical absorption", "method": {"name": "r²SCAN+rVV10 by independent particles, moved to HSE06's gap, without excitons, local fields, phonons or spin–orbit coupling", "program": "dft", "known_error": "In our tests on 54 crystals with direct gaps over 1.2 eV, it missed the refractive index measured below the gap by 3% on average, while Abbe numbers were about a quarter too high, and absorption near the edge was often only half the measured."}, "notes": ["The onsets share the error of HSE06's gap. In our tests on nine compounds of Pd, Pt or Ir without moments, none an oxide, fluoride or chloride, HSE06 missed the measured gap by 0.3 eV on average, either way.", "Coordinates of k are in the reciprocal axes of the conventional cell.", "The remaining notes are on the crystal's structure and ground state.", "Without spin–orbit coupling, a narrow gap in r²SCAN+rVV10 of a compound of Sb, Te, Hg or Tl can be too wide as well as too narrow.", "With spin–orbit coupling a gap in r²SCAN+rVV10 is usually too narrow, so it needn't be nearer the real one than the gap without."], "caution": "Some of these results are doubtful; see the notes after them.", "values": {"refractive_index_at_long_wavelengths": 3.22, "electronic_permittivity": 10.4, "refractive_index_at_589_nm": 4.3, "refractive_index_at_589_nm_by_polarisation": {"across c": 4.8, "along c": 3.05}, "birefringence_at_long_wavelengths": 0.605, "birefringence_at_589_nm": 1.753, "abbe_number": null, "onset_of_direct_absorption_at_1_per_μm_eV": 1.68, "onset_above_band_gap_eV": 0.1, "onset_of_direct_absorption_at_10_per_μm_eV": 1.98, "direct_absorption_at_589_nm_per_μm": 18, "efficiency_of_an_ideal_solar_cell_0.5_μm_thick_by_direct_absorption_percent": 26.9}, "structure": {"cell": {"a": 4.116, "c": 23.638}, "sites": [["Rb", "3a", 0, 0, 0], ["Ir", "3b", 0, 0, 0.5], ["Te", "6c", 0, 0, 0.2206]], "relaxed_in": "r²SCAN+rVV10", "starting_structure": "a calculated one from the Alexandria database"}, "ground_state": {"method": "r²SCAN+rVV10", "program": "dft", "energy_above_hull_meV_per_atom": 57, "magnetic_order": "none"}, "notes_on_the_results": {"notes": ["Every transition is moved up by 0.45 eV, which makes the least direct gap 1.68 eV, as in HSE06. The band gap in HSE06 is 1.58 eV, and without phonons nothing is absorbed between the two.", "The transition across r²SCAN+rVV10's least direct gap, at a point near k = (0.23, 0, 0.73), is allowed: its Kane energy 2|p|²/m is 1.06 eV, as a mean over polarisations (0.73 across c and 1.7 along c).", "The polarisations' onsets lie close together: their spread, from where one reaches 1 per μm to where all do, is 0.02 eV.", "Up to 9 eV, the mean ε₂, smoothed by 0.1 eV, has peaks of 13 at 2.6 eV, 7.9 at 4.3 eV, 9.2 at 5.5 eV and 9.4 at 6.7 eV.", "Light of 589 nm lies above the direct gap, so the index there is the real part of a complex one, which we haven't tested and which can change fast with the wavelength. The mean index doesn't rise from 656 nm to 486, where it is 4.16 and 3.79, so it has no Abbe number.", "Sunlight (AM1.5G) offers 26.1 mA/cm² above the band gap of 1.58 eV, of which a film 500 nm thick on a mirror, with no reflection at its front, absorbs 22.8 by direct transitions. With only the radiative loss of a perfect absorber with that gap, a film's efficiency would be 26.9%.", "Spin–orbit coupling, which is left out, narrows the least direct gap by 0.14 eV, and may move the onsets by as much. A solar cell's efficiency could be far from this one."]}, "run_times": {"this_property": ["HSE06 single point with band energies, 2 runs (4 atoms, 196 k-points): 13 s (bands at 1 k-point) and 30 s (bands at 6 k-points) on 16 vCPUs (Intel Xeon).", "r²SCAN+rVV10 single point with independent-particle optics (4 atoms, 196 k-points, 56 bands, k·p interpolation between the k-points): 20 s on 4 vCPUs (Intel Xeon).", "r²SCAN+rVV10 single point with independent-particle optics (4 atoms, 196 k-points, 1 k-point for the optics, 13 empty bands): 23 s on 4 vCPUs (Intel Xeon).", "Together these used 14 vCPU-minutes."]}}